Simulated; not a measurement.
{"formula": "MgIn4SnS8", "space_group": "R3m", "property": "electric field gradients and quadrupole couplings", "method": {"name": "r²SCAN", "program": "dft", "known_error": "In our tests on 74 crystals, 83 quadrupole couplings of various elements lay typically 10% from the measured ones, and within 25% four times in five, though small ones can be far off."}, "notes": ["The gradients are for atoms at rest. Vzz is the tensor's principal value of largest size. A coupling is the size of eQVzz/h, for the isotope's tabulated quadrupole moment Q (Stone, IAEA, INDC(NDS)-0833, 2021). A site's number counts its element's sites in the structure's order.", "Spin–orbit coupling is left out, which can move the gradients at and beside In and Sn. In our tests it moved some heavy elements' by next to nothing, and Bi's in Bi₂Se₃ by over half."], "caution": "Some of these results are doubtful; see the notes after them.", "structure": {"cell": {"a": 7.795, "c": 18.938}, "sites": [["Mg", "3a", 0, 0, 0], ["In", "3a", 0, 0, 0.2395], ["In", "9b", 0.1702, 0.8298, 0.4535], ["Sn", "3a", 0, 0, 0.6249], ["S", "3a", 0, 0, 0.3769], ["S", "3a", 0, 0, 0.8658], ["S", "9b", 0.1626, 0.8374, 0.7131], ["S", "9b", 0.1742, 0.8258, 0.1968]], "relaxed_in": "r²SCAN", "starting_structure": "a calculated one from the Alexandria database"}, "values": {"sites": {"Mg": {"Vzz_1e21_V_per_m2": -0.03}, "In1": {"Vzz_1e21_V_per_m2": 2.22, "asymmetry": 0.0, "Vzz_axis": "along c (towards a neighbouring S)", "isotope": "115In", "quadrupole_coupling_size_MHz": 41.4, "highest_NQR_line_MHz": 6.9}, "In2": {"Vzz_1e21_V_per_m2": 3.1, "asymmetry": 0.55, "Vzz_axis": "at 84° to its shortest bond (to S)", "isotope": "115In", "quadrupole_coupling_size_MHz": 58.0, "highest_NQR_line_MHz": 9.42}, "Sn": {"Vzz_1e21_V_per_m2": -1.87, "asymmetry": 0.0}, "S1": {"Vzz_1e21_V_per_m2": 7.31, "asymmetry": 0.0, "isotope": "33S", "quadrupole_coupling_size_MHz": 12.3, "highest_NQR_line_MHz": 6.13}, "S2": {"Vzz_1e21_V_per_m2": 0.06, "asymmetry": 0.0, "isotope": "33S", "quadrupole_coupling_size_MHz": 0.101, "highest_NQR_line_MHz": 0.05}, "S3": {"Vzz_1e21_V_per_m2": -4.4, "asymmetry": 0.24, "isotope": "33S", "quadrupole_coupling_size_MHz": 7.38, "highest_NQR_line_MHz": 3.73}, "S4": {"Vzz_1e21_V_per_m2": 8.64, "asymmetry": 0.74, "isotope": "33S", "quadrupole_coupling_size_MHz": 14.5, "highest_NQR_line_MHz": 7.88}}}, "ground_state": {"method": "r²SCAN", "program": "dft", "energy_above_hull_meV_per_atom": 74, "magnetic_order": "none"}, "notes_on_the_results": {"notes": ["By Löwdin's projections, In1's p orbital along the axis of Vzz holds 0.51 electrons, and the two across it 0.48 each on average; In2's p orbital along the axis of Vzz holds 0.50 electrons, and the two across it 0.51 each on average. These counts move charge from anions to cations, so they compare only between sites with like neighbours, and to about 0.03 electron. In our tests an imbalance of under 0.2 electron followed the gradient poorly.", "At Mg, Sn, S1, S2, S3 and S4, a coarser mesh of k-points may change the gradient by up to a quarter, or by 0.04 × 10²¹ V/m² where it is small.", "At Mg the asymmetry comes out as 0.00, and 25Mg's coupling and highest NQR line as 0.157 and 0.047 MHz. Only Vzz is given as a value, and it shows only that the gradient is near zero, since in a metal so small a one may be mostly the k-mesh's noise.", "The remaining notes are on the crystal's structure and ground state.", "The ground state's Fermi level lies about 1.6 eV above a gap of about 0.4 eV, with 2 electrons between them for every 14 atoms."]}, "run_times": {"this_property": ["r²SCAN single point with electric field gradients, 2 runs (14 atoms): 15 s (7×7×7 k-mesh) and 20 s (8×8×8 k-mesh) on 16 vCPUs (AMD EPYC).", "r²SCAN single point (14 atoms, 7×7×7 k-mesh): 17 s on 16 vCPUs (AMD EPYC).", "Together these used 14 vCPU-minutes."]}}